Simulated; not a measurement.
{"material": "amorphous Hf₀.₇Ti₀.₃O₂ on GaN", "family": "amorphous insulators on GaN and silicon carbide", "design": {"channel": "GaN", "host": "Hf", "guest": "Ti", "share": 0.3, "nitrogen": 0}, "what": "one periodic stack of amorphous Hf₀.₇Ti₀.₃O₂ and GaN(0001), with two interfaces", "formula": "Ga120Hf25Ti11H18N120O81", "method": "Quenched from the melt with the learned potential PET-MAD, and partly relaxed in r²SCAN with the channel's inner planes held. The barriers use this stack's line-up, HSE06 edges for the channel, and dielectric-dependent PBE0 edges for the vibrating glass. The channel is two mirrored halves, whose backs are capped with hydrogen and face each other across a gap.", "check_against_measurements": {"summary": "Barriers for holes were compared with 18 photoemission values from three groups, mostly of simple oxides on GaN. A change of insulator within one group's values was 0.63 eV off, against 1.03 eV for predicting no change, but among the metal oxides alone it was hardly better than predicting no change. Barriers for electrons failed the same check (1.6 eV off, no better than no change), and oxynitrides, the interface's own dipole and the other properties are unchecked.", "properties": {"barrier for holes": {"bar": "missed, with an error in a change of 0.63 eV, where 0.5 was allowed and predicting no change gives 1.03", "least_change_taken_as_resolved": "0.65 eV"}}, "failed": {"barrier for electrons": "an error in a change of 1.63 eV, against a bar of 0.50 and 1.60 for predicting no change"}}, "known_limit": "Against 12 measured cases on GaN and SiC, ten of this method's conduction edges were within about 0.8 eV, as often high as low. MgO's was about 3 eV too low, and that of an oxide of Al and Ti 1.5 eV too high. So a change in the barrier for electrons between insulators was no better than predicting none.", "caveats": ["By our own rule, a cell is partly crystallised if its cations' strongest Bragg peak is over half a perfect crystal's. Glassy ones have 0.15 to 0.4 of it, and some lie between.", "The hybrid's gaps of these glasses can miss those of real films by about 2 eV either way. Silica's is 9.9 eV against a measured 8.9 (Afanas'ev and Stesmans, 2000), and MgO's barriers on GaN are 2.3 eV for holes and 0.1 for electrons, against a measured 1.2 and 2.8 (Supardan and colleagues, 2019)."], "against_photoemission": "This very pair wasn't compared. In the check's HfO₂ on GaN, the barrier for holes is 0.31 eV above the median of 2 series of measurements (whose values span 1.3 eV). This design may miss by another amount.", "quench_ps": 13.8, "partly_crystallised": false, "strongest_bragg_peak_of_the_cations": 0.318, "barriers_ev": {"electrons": 1.156, "holes": 0.981}, "r2scan_gap_at_one_k_point_ev": 2.397, "largest_force_left_ev_angstrom": 0.122, "structure_from_learned_potential": {"lattice_angstrom": [[9.567, 5.524, 0.0], [-9.567, 5.524, 0.0], [0.0, 0.0, 44.101]], "sites_fractional": [["Ga", 0.9914, 0.4945, 0.6379], ["Ga", 0.1697, 0.8297, 0.6367], ["Ga", 0.995, 0.9963, 0.6369], ["Ga", 0.1641, 0.3298, 0.6339], ["Ga", 0.3403, 0.6647, 0.6338], ["Ga", 0.3283, 0.1602, 0.6352], ["Ga", 0.4958, 0.4943, 0.6361], ["Ga", 0.6654, 0.8332, 0.6349], ["Ga", 0.5016, 0.9978, 0.6343], ["Ga", 0.6621, 0.327, 0.6379], ["Ga", 0.8271, 0.6592, 0.637], ["Ga", 0.8346, 0.165, 0.6361], ["N", 0.1644, 0.6598, 0.6235], ["N", 0.3323, 0.9962, 0.6211], ["N", 0.1614, 0.1612, 0.6209], ["N", 0.332, 0.495, 0.6205], ["N", 0.5028, 0.8346, 0.6191], ["N", 0.4973, 0.3282, 0.6222], ["N", 0.6624, 0.6625, 0.6218], ["N", 0.8333, 0.999, 0.6209], ["N", 0.6685, 0.1662, 0.6218], ["N", 0.8284, 0.4944, 0.622], ["N", 0.9987, 0.8274, 0.6235], ["N", 0.9986, 0.334, 0.6216], ["Ga", 0.1657, 0.6653, 0.578], ["Ga", 0.3332, 0.9995, 0.577], ["Ga", 0.1656, 0.1655, 0.577], ["Ga", 0.3337, 0.4994, 0.5767], ["Ga", 0.5011, 0.8341, 0.5761], ["Ga", 0.5003, 0.3329, 0.5777], ["Ga", 0.6661, 0.6661, 0.5775], ["Ga", 0.8336, 0.0002, 0.5771], ["Ga", 0.6674, 0.1672, 0.5775], ["Ga", 0.8326, 0.499, 0.5778], ["Ga", 0.9997, 0.8325, 0.5782], ["Ga", 0.9995, 0.3337, 0.5774], ["N", 0.0, 0.5, 0.5628], ["N", 0.1667, 0.8333, 0.5628], ["N", 0.0, 0.0, 0.5628], ["N", 0.1667, 0.3333, 0.5628], ["N", 0.3333, 0.6667, 0.5628], ["N", 0.3333, 0.1667, 0.5628], ["N", 0.5, 0.5, 0.5628], ["N", 0.6667, 0.8333, 0.5628], ["N", 0.5, 0.0, 0.5628], ["N", 0.6667, 0.3333, 0.5628], ["N", 0.8333, 0.6667, 0.5628], ["N", 0.8333, 0.1667, 0.5628], ["Ga", 0.0, 0.5, 0.5184], ["Ga", 0.1667, 0.8333, 0.5184], ["Ga", 0.0, 0.0, 0.5184], ["Ga", 0.1667, 0.3333, 0.5184], ["Ga", 0.3333, 0.6667, 0.5184], ["Ga", 0.3333, 0.1667, 0.5184], ["Ga", 0.5, 0.5, 0.5184], ["Ga", 0.6667, 0.8333, 0.5184], ["Ga", 0.5, 0.0, 0.5184], ["Ga", 0.6667, 0.3333, 0.5184], ["Ga", 0.8333, 0.6667, 0.5184], ["Ga", 0.8333, 0.1667, 0.5184], ["N", 0.1667, 0.6667, 0.5039], ["N", 0.3333, 1.0, 0.5039], ["N", 0.1667, 0.1667, 0.5039], ["N", 0.3333, 0.5, 0.5039], ["N", 0.5, 0.8333, 0.5039], ["N", 0.5, 0.3333, 0.5039], ["N", 0.6667, 0.6667, 0.5039], ["N", 0.8333, 1.0, 0.5039], ["N", 0.6667, 0.1667, 0.5039], ["N", 0.8333, 0.5, 0.5039], ["N", 0.0, 0.8333, 0.5039], ["N", 1.0, 0.3333, 0.5039], ["Ga", 0.1667, 0.6667, 0.4595], ["Ga", 0.3333, 1.0, 0.4595], ["Ga", 0.1667, 0.1667, 0.4595], ["Ga", 0.3333, 0.5, 0.4595], ["Ga", 0.5, 0.8333, 0.4595], ["Ga", 0.5, 0.3333, 0.4595], ["Ga", 0.6667, 0.6667, 0.4595], ["Ga", 0.8333, 1.0, 0.4595], ["Ga", 0.6667, 0.1667, 0.4595], ["Ga", 0.8333, 0.5, 0.4595], ["Ga", 0.0, 0.8333, 0.4595], ["Ga", 1.0, 0.3333, 0.4595], ["N", 0.0, 0.5, 0.445], ["N", 0.1667, 0.8333, 0.445], ["N", 0.0, 0.0, 0.445], ["N", 0.1667, 0.3333, 0.445], ["N", 0.3333, 0.6667, 0.445], ["N", 0.3333, 0.1667, 0.445], ["N", 0.5, 0.5, 0.445], ["N", 0.6667, 0.8333, 0.445], ["N", 0.5, 0.0, 0.445], ["N", 0.6667, 0.3333, 0.445], ["N", 0.8333, 0.6667, 0.445], ["N", 0.8333, 0.1667, 0.445], ["Ga", 0.0, 0.5, 0.4006], ["Ga", 0.1667, 0.8333, 0.4006], ["Ga", 0.0, 0.0, 0.4006], ["Ga", 0.1667, 0.3333, 0.4006], ["Ga", 0.3333, 0.6667, 0.4006], ["Ga", 0.3333, 0.1667, 0.4006], ["Ga", 0.5, 0.5, 0.4006], ["Ga", 0.6667, 0.8333, 0.4006], ["Ga", 0.5, 0.0, 0.4006], ["Ga", 0.6667, 0.3333, 0.4006], ["Ga", 0.8333, 0.6667, 0.4006], ["Ga", 0.8333, 0.1667, 0.4006], ["N", 0.1667, 0.6667, 0.3861], ["N", 0.3333, 1.0, 0.3861], ["N", 0.1667, 0.1667, 0.3861], ["N", 0.3333, 0.5, 0.3861], ["N", 0.5, 0.8333, 0.3861], ["N", 0.5, 0.3333, 0.3861], ["N", 0.6667, 0.6667, 0.3861], ["N", 0.8333, 1.0, 0.3861], ["N", 0.6667, 0.1667, 0.3861], ["N", 0.8333, 0.5, 0.3861], ["N", 0.0, 0.8333, 0.3861], ["N", 1.0, 0.3333, 0.3861], ["H", 0.3333, 1.0, 0.363], ["H", 0.1667, 0.1667, 0.363], ["H", 0.3333, 0.5, 0.363], ["H", 0.5, 0.8333, 0.363], ["H", 0.6667, 0.6667, 0.363], ["H", 0.6667, 0.1667, 0.363], ["H", 0.8333, 0.5, 0.363], ["H", 0.0, 0.8333, 0.363], ["H", 1.0, 0.3333, 0.363], ["Ga", 0.005, 0.5064, 0.9996], ["Ga", 0.1687, 0.8367, 0.0005], ["Ga", 0.001, 0.0012, 0.9988], ["Ga", 0.1663, 0.3355, 0.0022], ["Ga", 0.3399, 0.6752, 0.9978], ["Ga", 0.3344, 0.1692, 1.0], ["Ga", 0.4922, 0.497, 0.0018], ["Ga", 0.6704, 0.836, 0.0001], ["Ga", 0.5019, 0.0028, 0.9989], ["Ga", 0.6655, 0.3319, 0.0022], ["Ga", 0.8296, 0.6644, 0.0027], ["Ga", 0.8388, 0.177, 0.998], ["N", 0.172, 0.6715, 0.014], ["N", 0.3364, 0.0034, 0.0141], ["N", 0.1669, 0.1668, 0.0146], ["N", 0.331, 0.5059, 0.0147], ["N", 0.5051, 0.8393, 0.0142], ["N", 0.4988, 0.3329, 0.0159], ["N", 0.6619, 0.6664, 0.0153], ["N", 0.8359, 0.007, 0.0131], ["N", 0.6682, 0.1658, 0.0143], ["N", 0.8356, 0.4997, 0.0148], ["N", 0.9996, 0.8329, 0.0146], ["N", 0.0012, 0.3392, 0.015], ["Ga", 0.1679, 0.6671, 0.0584], ["Ga", 0.3344, 0.0007, 0.0586], ["Ga", 0.1666, 0.1661, 0.0588], ["Ga", 0.333, 0.5016, 0.059], ["Ga", 0.5005, 0.8341, 0.0585], ["Ga", 0.4995, 0.3328, 0.0595], ["Ga", 0.6656, 0.6668, 0.0594], ["Ga", 0.834, 0.0016, 0.058], ["Ga", 0.667, 0.1657, 0.0586], ["Ga", 0.8343, 0.4998, 0.0591], ["Ga", 0.0006, 0.8338, 0.0589], ["Ga", 0.9995, 0.3339, 0.0589], ["N", 0.0, 0.5, 0.0734], ["N", 0.1667, 0.8333, 0.0734], ["N", 0.0, 0.0, 0.0734], ["N", 0.1667, 0.3333, 0.0734], ["N", 0.3333, 0.6667, 0.0734], ["N", 0.3333, 0.1667, 0.0734], ["N", 0.5, 0.5, 0.0734], ["N", 0.6667, 0.8333, 0.0734], ["N", 0.5, 0.0, 0.0734], ["N", 0.6667, 0.3333, 0.0734], ["N", 0.8333, 0.6667, 0.0734], ["N", 0.8333, 0.1667, 0.0734], ["Ga", 0.0, 0.5, 0.1178], ["Ga", 0.1667, 0.8333, 0.1178], ["Ga", 0.0, 0.0, 0.1178], ["Ga", 0.1667, 0.3333, 0.1178], ["Ga", 0.3333, 0.6667, 0.1178], ["Ga", 0.3333, 0.1667, 0.1178], ["Ga", 0.5, 0.5, 0.1178], ["Ga", 0.6667, 0.8333, 0.1178], ["Ga", 0.5, 0.0, 0.1178], ["Ga", 0.6667, 0.3333, 0.1178], ["Ga", 0.8333, 0.6667, 0.1178], ["Ga", 0.8333, 0.1667, 0.1178], ["N", 0.1667, 0.6667, 0.1323], ["N", 0.3333, 1.0, 0.1323], ["N", 0.1667, 0.1667, 0.1323], ["N", 0.3333, 0.5, 0.1323], ["N", 0.5, 0.8333, 0.1323], ["N", 0.5, 0.3333, 0.1323], ["N", 0.6667, 0.6667, 0.1323], ["N", 0.8333, 1.0, 0.1323], ["N", 0.6667, 0.1667, 0.1323], ["N", 0.8333, 0.5, 0.1323], ["N", 0.0, 0.8333, 0.1323], ["N", 1.0, 0.3333, 0.1323], ["Ga", 0.1667, 0.6667, 0.1767], ["Ga", 0.3333, 1.0, 0.1767], ["Ga", 0.1667, 0.1667, 0.1767], ["Ga", 0.3333, 0.5, 0.1767], ["Ga", 0.5, 0.8333, 0.1767], ["Ga", 0.5, 0.3333, 0.1767], ["Ga", 0.6667, 0.6667, 0.1767], ["Ga", 0.8333, 1.0, 0.1767], ["Ga", 0.6667, 0.1667, 0.1767], ["Ga", 0.8333, 0.5, 0.1767], ["Ga", 0.0, 0.8333, 0.1767], ["Ga", 1.0, 0.3333, 0.1767], ["N", 0.0, 0.5, 0.1912], ["N", 0.1667, 0.8333, 0.1912], ["N", 0.0, 0.0, 0.1912], ["N", 0.1667, 0.3333, 0.1912], ["N", 0.3333, 0.6667, 0.1912], ["N", 0.3333, 0.1667, 0.1912], ["N", 0.5, 0.5, 0.1912], ["N", 0.6667, 0.8333, 0.1912], ["N", 0.5, 0.0, 0.1912], ["N", 0.6667, 0.3333, 0.1912], ["N", 0.8333, 0.6667, 0.1912], ["N", 0.8333, 0.1667, 0.1912], ["Ga", 0.0, 0.5, 0.2356], ["Ga", 0.1667, 0.8333, 0.2356], ["Ga", 0.0, 0.0, 0.2356], ["Ga", 0.1667, 0.3333, 0.2356], ["Ga", 0.3333, 0.6667, 0.2356], ["Ga", 0.3333, 0.1667, 0.2356], ["Ga", 0.5, 0.5, 0.2356], ["Ga", 0.6667, 0.8333, 0.2356], ["Ga", 0.5, 0.0, 0.2356], ["Ga", 0.6667, 0.3333, 0.2356], ["Ga", 0.8333, 0.6667, 0.2356], ["Ga", 0.8333, 0.1667, 0.2356], ["N", 0.1667, 0.6667, 0.2501], ["N", 0.3333, 1.0, 0.2501], ["N", 0.1667, 0.1667, 0.2501], ["N", 0.3333, 0.5, 0.2501], ["N", 0.5, 0.8333, 0.2501], ["N", 0.5, 0.3333, 0.2501], ["N", 0.6667, 0.6667, 0.2501], ["N", 0.8333, 1.0, 0.2501], ["N", 0.6667, 0.1667, 0.2501], ["N", 0.8333, 0.5, 0.2501], ["N", 0.0, 0.8333, 0.2501], ["N", 1.0, 0.3333, 0.2501], ["H", 0.3333, 1.0, 0.2732], ["H", 0.1667, 0.1667, 0.2732], ["H", 0.3333, 0.5, 0.2732], ["H", 0.5, 0.8333, 0.2732], ["H", 0.6667, 0.6667, 0.2732], ["H", 0.6667, 0.1667, 0.2732], ["H", 0.8333, 0.5, 0.2732], ["H", 0.0, 0.8333, 0.2732], ["H", 1.0, 0.3333, 0.2732], ["O", 0.8641, 0.2807, 0.8984], ["Ti", 0.8155, 0.0045, 0.7045], ["Ti", 0.2967, 0.6324, 0.8963], ["O", 0.9058, 0.218, 0.7881], ["Hf", 0.1241, 0.9554, 0.7028], ["O", 0.5039, 0.9923, 0.6759], ["O", 0.693, 0.3206, 0.8467], ["O", 0.0788, 0.5463, 0.9002], ["O", 0.4183, 0.7797, 0.7415], ["O", 0.2765, 0.8038, 0.9087], ["O", 0.8619, 0.1666, 0.6776], ["Hf", 0.5484, 0.469, 0.7641], ["O", 0.1981, 0.9246, 0.7535], ["O", 0.6807, 0.638, 0.9102], ["Ti", 0.7374, 0.066, 0.8058], ["Hf", 0.2047, 0.121, 0.8581], ["Hf", 0.8698, 0.0948, 0.8832], ["O", 0.6491, 0.3033, 0.6802], ["O", 0.7403, 0.2948, 0.7301], ["Ti", 0.1984, 0.4219, 0.833], ["O", 0.9069, 0.5447, 0.7444], ["O", 0.9863, 0.7529, 0.9165], ["O", 0.647, 0.3209, 0.9607], ["O", 0.4171, 0.1906, 0.8489], ["O", 0.3274, 0.8401, 0.8178], ["Hf", 0.2793, 0.1384, 0.7661], ["O", 0.2014, 0.8416, 0.6795], ["O", 0.3882, 0.7236, 0.9573], ["O", 0.6161, 0.5224, 0.851], ["O", 0.7985, 0.9432, 0.7904], ["O", 0.0583, 0.2091, 0.9078], ["Ti", 0.0239, 0.7271, 0.7568], ["O", 0.4138, 0.315, 0.7932], ["Hf", 0.8008, 0.5953, 0.821], ["O", 0.9964, 0.0652, 0.8506], ["O", 0.1757, 0.6912, 0.7674], ["O", 0.6774, 0.5173, 0.727], ["O", 0.4554, 0.4482, 0.9613], ["O", 0.7011, 0.8395, 0.676], ["O", 0.254, 0.4705, 0.9139], ["Hf", 0.8523, 0.8135, 0.9328], ["O", 0.9159, 0.4825, 0.8123], ["Ti", 0.5951, 0.1222, 0.7084], ["Hf", 0.542, 0.2432, 0.8112], ["Hf", 0.3568, 0.8889, 0.7725], ["O", 0.1781, 0.1252, 0.7264], ["O", 0.4912, 0.7346, 0.9012], ["O", 0.8544, 0.2348, 0.9571], ["Ti", 0.0533, 0.2441, 0.7647], ["O", 0.9444, 0.7539, 0.7915], ["O", 0.1888, 0.8446, 0.9585], ["O", 0.5811, 0.8052, 0.8447], ["Ti", 0.0969, 0.6941, 0.9291], ["O", 0.026, 0.4054, 0.7493], ["O", 0.1834, 0.4066, 0.7911], ["Hf", 0.3297, 0.0084, 0.9285], ["O", 0.1985, 0.5875, 0.7106], ["O", 0.7428, 0.8302, 0.7306], ["O", 0.1694, 0.3369, 0.6761], ["O", 0.9761, 0.7901, 0.7236], ["Hf", 0.0355, 0.3595, 0.7038], ["O", 0.7665, 0.0953, 0.8452], ["Hf", 0.6474, 0.6576, 0.7013], ["Hf", 0.6247, 0.4768, 0.9389], ["O", 0.4092, 0.7041, 0.6723], ["O", 0.4459, 0.3712, 0.9077], ["O", 0.9454, 0.4592, 0.6805], ["O", 0.1581, 0.9877, 0.8252], ["O", 0.7833, 0.6114, 0.6775], ["O", 0.7873, 0.64, 0.9618], ["O", 0.2965, 0.1485, 0.6763], ["Hf", 0.3479, 0.7957, 0.6995], ["O", 0.0324, 0.361, 0.8486], ["O", 0.9793, 0.9687, 0.9583], ["O", 0.1483, 0.319, 0.9607], ["O", 0.2618, 0.3184, 0.8492], ["O", 0.2165, 0.3719, 0.7339], ["O", 0.6855, 0.4268, 0.788], ["Hf", 0.6665, 0.7186, 0.8697], ["O", 0.0351, 0.5322, 0.9571], ["O", 0.9577, 0.1604, 0.728], ["O", 0.6544, 0.648, 0.7887], ["O", 0.4956, 0.5947, 0.7384], ["Hf", 0.9641, 0.9382, 0.8133], ["O", 0.714, 0.3957, 0.9068], ["Ti", 0.4206, 0.7532, 0.8248], ["O", 0.8164, 0.8949, 0.8944], ["Hf", 0.6847, 0.2022, 0.9279], ["O", 0.4283, 0.2931, 0.7367], ["O", 0.5575, 0.9171, 0.7905], ["O", 0.4058, 0.0808, 0.7874], ["Hf", 0.8976, 0.4277, 0.8608], ["O", 0.6833, 0.024, 0.9125], ["Hf", 0.0344, 0.3696, 0.9295], ["Ti", 0.5434, 0.8512, 0.9356], ["O", 0.3144, 0.1523, 0.9573], ["O", 0.677, 0.1904, 0.7921], ["O", 0.8995, 0.602, 0.8591], ["Hf", 0.26, 0.2751, 0.9298], ["O", 0.2983, 0.603, 0.8536], ["O", 0.5088, 0.0116, 0.9548], ["O", 0.6771, 0.8336, 0.9568], ["O", 0.0966, 0.1187, 0.7833], ["Hf", 0.5581, 0.3406, 0.8764], ["Hf", 0.6138, 0.7845, 0.7677], ["Hf", 0.2556, 0.5634, 0.754], ["O", 0.8232, 0.7801, 0.8395], ["Hf", 0.3182, 0.3106, 0.702], ["O", 0.227, 0.0882, 0.9028], ["Hf", 0.8486, 0.3704, 0.7741], ["Ti", 0.786, 0.4557, 0.7061], ["O", 0.986, 0.9822, 0.679], ["O", 0.6787, 0.0229, 0.7216], ["O", 0.4414, 0.0234, 0.7299], ["O", 0.4044, 0.649, 0.7911], ["O", 0.5003, 0.1426, 0.9051], ["O", 0.4804, 0.4836, 0.6788]]}, "structure_after_r2scan": {"lattice_angstrom": [[9.567, 5.524, 0.0], [-9.567, 5.524, 0.0], [0.0, 0.0, 44.101]], "sites_fractional": [["Ga", 0.9913, 0.4946, 0.6381], ["Ga", 0.1699, 0.83, 0.6368], ["Ga", 0.9954, 0.9965, 0.6369], ["Ga", 0.1642, 0.3301, 0.634], ["Ga", 0.341, 0.6656, 0.6344], ["Ga", 0.3284, 0.1607, 0.6353], ["Ga", 0.4957, 0.4945, 0.6364], ["Ga", 0.6659, 0.8337, 0.635], ["Ga", 0.5017, 0.9984, 0.6344], ["Ga", 0.6621, 0.3274, 0.6379], ["Ga", 0.8268, 0.6592, 0.6372], ["Ga", 0.8343, 0.1649, 0.6361], ["N", 0.165, 0.6602, 0.6237], ["N", 0.3323, 0.9966, 0.6211], ["N", 0.1618, 0.1618, 0.621], ["N", 0.3324, 0.4959, 0.6207], ["N", 0.5031, 0.835, 0.6193], ["N", 0.4973, 0.3287, 0.6223], ["N", 0.6624, 0.6627, 0.6219], ["N", 0.8337, 0.9993, 0.6209], ["N", 0.6686, 0.1667, 0.6217], ["N", 0.8283, 0.4947, 0.6221], ["N", 0.9987, 0.8273, 0.6236], ["N", 0.9986, 0.3341, 0.6217], ["Ga", 0.1659, 0.6654, 0.5782], ["Ga", 0.3332, 0.9996, 0.5771], ["Ga", 0.1657, 0.1657, 0.5771], ["Ga", 0.3337, 0.4995, 0.5769], ["Ga", 0.5011, 0.8342, 0.5762], ["Ga", 0.5002, 0.333, 0.5778], ["Ga", 0.6661, 0.6661, 0.5776], ["Ga", 0.8337, 0.0002, 0.5772], ["Ga", 0.6674, 0.1673, 0.5776], ["Ga", 0.8326, 0.4991, 0.5779], ["Ga", 0.9996, 0.8325, 0.5783], ["Ga", 0.9995, 0.3338, 0.5775], ["N", 0.0, 0.5, 0.5628], ["N", 0.1667, 0.8333, 0.5628], ["N", 0.0, 0.0, 0.5628], ["N", 0.1667, 0.3333, 0.5628], ["N", 0.3333, 0.6667, 0.5628], ["N", 0.3333, 0.1667, 0.5628], ["N", 0.5, 0.5, 0.5628], ["N", 0.6667, 0.8333, 0.5628], ["N", 0.5, 0.0, 0.5628], ["N", 0.6667, 0.3333, 0.5628], ["N", 0.8333, 0.6667, 0.5628], ["N", 0.8333, 0.1667, 0.5628], ["Ga", 0.0, 0.5, 0.5184], ["Ga", 0.1667, 0.8333, 0.5184], ["Ga", 0.0, 0.0, 0.5184], ["Ga", 0.1667, 0.3333, 0.5184], ["Ga", 0.3333, 0.6667, 0.5184], ["Ga", 0.3333, 0.1667, 0.5184], ["Ga", 0.5, 0.5, 0.5184], ["Ga", 0.6667, 0.8333, 0.5184], ["Ga", 0.5, 0.0, 0.5184], ["Ga", 0.6667, 0.3333, 0.5184], ["Ga", 0.8333, 0.6667, 0.5184], ["Ga", 0.8333, 0.1667, 0.5184], ["N", 0.1667, 0.6667, 0.5039], ["N", 0.3333, 1.0, 0.5039], ["N", 0.1667, 0.1667, 0.5039], ["N", 0.3333, 0.5, 0.5039], ["N", 0.5, 0.8333, 0.5039], ["N", 0.5, 0.3333, 0.5039], ["N", 0.6667, 0.6667, 0.5039], ["N", 0.8333, 1.0, 0.5039], ["N", 0.6667, 0.1667, 0.5039], ["N", 0.8333, 0.5, 0.5039], ["N", 0.0, 0.8333, 0.5039], ["N", 1.0, 0.3333, 0.5039], ["Ga", 0.1667, 0.6667, 0.4595], ["Ga", 0.3333, 1.0, 0.4595], ["Ga", 0.1667, 0.1667, 0.4595], ["Ga", 0.3333, 0.5, 0.4595], ["Ga", 0.5, 0.8333, 0.4595], ["Ga", 0.5, 0.3333, 0.4595], ["Ga", 0.6667, 0.6667, 0.4595], ["Ga", 0.8333, 1.0, 0.4595], ["Ga", 0.6667, 0.1667, 0.4595], ["Ga", 0.8333, 0.5, 0.4595], ["Ga", 0.0, 0.8333, 0.4595], ["Ga", 1.0, 0.3333, 0.4595], ["N", 0.0, 0.5, 0.445], ["N", 0.1667, 0.8333, 0.445], ["N", 0.0, 0.0, 0.445], ["N", 0.1667, 0.3333, 0.445], ["N", 0.3333, 0.6667, 0.445], ["N", 0.3333, 0.1667, 0.445], ["N", 0.5, 0.5, 0.445], ["N", 0.6667, 0.8333, 0.445], ["N", 0.5, 0.0, 0.445], ["N", 0.6667, 0.3333, 0.445], ["N", 0.8333, 0.6667, 0.445], ["N", 0.8333, 0.1667, 0.445], ["Ga", 0.0, 0.5, 0.4006], ["Ga", 0.1667, 0.8333, 0.4006], ["Ga", 0.0, 0.0, 0.4006], ["Ga", 0.1667, 0.3333, 0.4006], ["Ga", 0.3333, 0.6667, 0.4006], ["Ga", 0.3333, 0.1667, 0.4006], ["Ga", 0.5, 0.5, 0.4006], ["Ga", 0.6667, 0.8333, 0.4006], ["Ga", 0.5, 0.0, 0.4006], ["Ga", 0.6667, 0.3333, 0.4006], ["Ga", 0.8333, 0.6667, 0.4006], ["Ga", 0.8333, 0.1667, 0.4006], ["N", 0.1667, 0.6667, 0.3861], ["N", 0.3333, 1.0, 0.3861], ["N", 0.1667, 0.1667, 0.3861], ["N", 0.3333, 0.5, 0.3861], ["N", 0.5, 0.8333, 0.3861], ["N", 0.5, 0.3333, 0.3861], ["N", 0.6667, 0.6667, 0.3861], ["N", 0.8333, 1.0, 0.3861], ["N", 0.6667, 0.1667, 0.3861], ["N", 0.8333, 0.5, 0.3861], ["N", 0.0, 0.8333, 0.3861], ["N", 1.0, 0.3333, 0.3861], ["H", 0.3333, 1.0, 0.363], ["H", 0.1667, 0.1667, 0.363], ["H", 0.3333, 0.5, 0.363], ["H", 0.5, 0.8333, 0.363], ["H", 0.6667, 0.6667, 0.363], ["H", 0.6667, 0.1667, 0.363], ["H", 0.8333, 0.5, 0.363], ["H", 0.0, 0.8333, 0.363], ["H", 1.0, 0.3333, 0.363], ["Ga", 0.0057, 0.5069, 0.9996], ["Ga", 0.1691, 0.837, 0.0004], ["Ga", 0.0012, 0.0014, 0.9989], ["Ga", 0.1668, 0.3359, 0.002], ["Ga", 0.3406, 0.6759, 0.9981], ["Ga", 0.3347, 0.1698, 0.9997], ["Ga", 0.4932, 0.4979, 0.0018], ["Ga", 0.6707, 0.8367, 0.0002], ["Ga", 0.5023, 0.0034, 0.9989], ["Ga", 0.6658, 0.3323, 0.0022], ["Ga", 0.8302, 0.6651, 0.0027], ["Ga", 0.8393, 0.1776, 0.9981], ["N", 0.1727, 0.6721, 0.0142], ["N", 0.3368, 0.004, 0.014], ["N", 0.1674, 0.1673, 0.0145], ["N", 0.3314, 0.5062, 0.0148], ["N", 0.5058, 0.8402, 0.0144], ["N", 0.4991, 0.3332, 0.0159], ["N", 0.6628, 0.6674, 0.0153], ["N", 0.8364, 0.0075, 0.0132], ["N", 0.6687, 0.1665, 0.0143], ["N", 0.8361, 0.5001, 0.0148], ["N", 0.0002, 0.8332, 0.0146], ["N", 0.0019, 0.3397, 0.015], ["Ga", 0.1679, 0.6672, 0.0584], ["Ga", 0.3344, 0.0008, 0.0585], ["Ga", 0.1667, 0.1662, 0.0587], ["Ga", 0.3329, 0.5016, 0.0589], ["Ga", 0.5007, 0.8343, 0.0585], ["Ga", 0.4994, 0.3328, 0.0595], ["Ga", 0.6657, 0.667, 0.0593], ["Ga", 0.834, 0.0017, 0.058], ["Ga", 0.667, 0.1657, 0.0586], ["Ga", 0.8343, 0.4998, 0.0591], ["Ga", 0.0006, 0.8338, 0.0588], ["Ga", 0.9996, 0.334, 0.0589], ["N", 0.0, 0.5, 0.0734], ["N", 0.1667, 0.8333, 0.0734], ["N", 0.0, 0.0, 0.0734], ["N", 0.1667, 0.3333, 0.0734], ["N", 0.3333, 0.6667, 0.0734], ["N", 0.3333, 0.1667, 0.0734], ["N", 0.5, 0.5, 0.0734], ["N", 0.6667, 0.8333, 0.0734], ["N", 0.5, 0.0, 0.0734], ["N", 0.6667, 0.3333, 0.0734], ["N", 0.8333, 0.6667, 0.0734], ["N", 0.8333, 0.1667, 0.0734], ["Ga", 0.0, 0.5, 0.1178], ["Ga", 0.1667, 0.8333, 0.1178], ["Ga", 0.0, 0.0, 0.1178], ["Ga", 0.1667, 0.3333, 0.1178], ["Ga", 0.3333, 0.6667, 0.1178], ["Ga", 0.3333, 0.1667, 0.1178], ["Ga", 0.5, 0.5, 0.1178], ["Ga", 0.6667, 0.8333, 0.1178], ["Ga", 0.5, 0.0, 0.1178], ["Ga", 0.6667, 0.3333, 0.1178], ["Ga", 0.8333, 0.6667, 0.1178], ["Ga", 0.8333, 0.1667, 0.1178], ["N", 0.1667, 0.6667, 0.1323], ["N", 0.3333, 1.0, 0.1323], ["N", 0.1667, 0.1667, 0.1323], ["N", 0.3333, 0.5, 0.1323], ["N", 0.5, 0.8333, 0.1323], ["N", 0.5, 0.3333, 0.1323], ["N", 0.6667, 0.6667, 0.1323], ["N", 0.8333, 1.0, 0.1323], ["N", 0.6667, 0.1667, 0.1323], ["N", 0.8333, 0.5, 0.1323], ["N", 0.0, 0.8333, 0.1323], ["N", 1.0, 0.3333, 0.1323], ["Ga", 0.1667, 0.6667, 0.1767], ["Ga", 0.3333, 1.0, 0.1767], ["Ga", 0.1667, 0.1667, 0.1767], ["Ga", 0.3333, 0.5, 0.1767], ["Ga", 0.5, 0.8333, 0.1767], ["Ga", 0.5, 0.3333, 0.1767], ["Ga", 0.6667, 0.6667, 0.1767], ["Ga", 0.8333, 1.0, 0.1767], ["Ga", 0.6667, 0.1667, 0.1767], ["Ga", 0.8333, 0.5, 0.1767], ["Ga", 0.0, 0.8333, 0.1767], ["Ga", 1.0, 0.3333, 0.1767], ["N", 0.0, 0.5, 0.1912], ["N", 0.1667, 0.8333, 0.1912], ["N", 0.0, 0.0, 0.1912], ["N", 0.1667, 0.3333, 0.1912], ["N", 0.3333, 0.6667, 0.1912], ["N", 0.3333, 0.1667, 0.1912], ["N", 0.5, 0.5, 0.1912], ["N", 0.6667, 0.8333, 0.1912], ["N", 0.5, 0.0, 0.1912], ["N", 0.6667, 0.3333, 0.1912], ["N", 0.8333, 0.6667, 0.1912], ["N", 0.8333, 0.1667, 0.1912], ["Ga", 0.0, 0.5, 0.2356], ["Ga", 0.1667, 0.8333, 0.2356], ["Ga", 0.0, 0.0, 0.2356], ["Ga", 0.1667, 0.3333, 0.2356], ["Ga", 0.3333, 0.6667, 0.2356], ["Ga", 0.3333, 0.1667, 0.2356], ["Ga", 0.5, 0.5, 0.2356], ["Ga", 0.6667, 0.8333, 0.2356], ["Ga", 0.5, 0.0, 0.2356], ["Ga", 0.6667, 0.3333, 0.2356], ["Ga", 0.8333, 0.6667, 0.2356], ["Ga", 0.8333, 0.1667, 0.2356], ["N", 0.1667, 0.6667, 0.2501], ["N", 0.3333, 1.0, 0.2501], ["N", 0.1667, 0.1667, 0.2501], ["N", 0.3333, 0.5, 0.2501], ["N", 0.5, 0.8333, 0.2501], ["N", 0.5, 0.3333, 0.2501], ["N", 0.6667, 0.6667, 0.2501], ["N", 0.8333, 1.0, 0.2501], ["N", 0.6667, 0.1667, 0.2501], ["N", 0.8333, 0.5, 0.2501], ["N", 0.0, 0.8333, 0.2501], ["N", 1.0, 0.3333, 0.2501], ["H", 0.3333, 1.0, 0.2732], ["H", 0.1667, 0.1667, 0.2732], ["H", 0.3333, 0.5, 0.2732], ["H", 0.5, 0.8333, 0.2732], ["H", 0.6667, 0.6667, 0.2732], ["H", 0.6667, 0.1667, 0.2732], ["H", 0.8333, 0.5, 0.2732], ["H", 0.0, 0.8333, 0.2732], ["H", 1.0, 0.3333, 0.2732], ["O", 0.8638, 0.2805, 0.8984], ["Ti", 0.8124, 0.006, 0.7048], ["Ti", 0.2962, 0.6321, 0.8963], ["O", 0.9038, 0.2176, 0.788], ["Hf", 0.1229, 0.9555, 0.7027], ["O", 0.5036, 0.993, 0.6758], ["O", 0.6938, 0.3236, 0.8466], ["O", 0.079, 0.5459, 0.9003], ["O", 0.417, 0.7795, 0.7422], ["O", 0.2769, 0.8041, 0.9087], ["O", 0.8594, 0.1671, 0.6776], ["Hf", 0.5466, 0.4686, 0.7645], ["O", 0.1953, 0.9233, 0.755], ["O", 0.6811, 0.6391, 0.9104], ["Ti", 0.7368, 0.0663, 0.8059], ["Hf", 0.2049, 0.12, 0.8574], ["Hf", 0.8706, 0.0949, 0.883], ["O", 0.6488, 0.3051, 0.6802], ["O", 0.7346, 0.2952, 0.7303], ["Ti", 0.2006, 0.4234, 0.8327], ["O", 0.904, 0.5443, 0.7442], ["O", 0.9883, 0.7549, 0.9164], ["O", 0.6459, 0.3205, 0.9609], ["O", 0.4172, 0.1891, 0.849], ["O", 0.3241, 0.8388, 0.8183], ["Hf", 0.2768, 0.1366, 0.7668], ["O", 0.2009, 0.8419, 0.6796], ["O", 0.3896, 0.7248, 0.9578], ["O", 0.6164, 0.5227, 0.8514], ["O", 0.7964, 0.9419, 0.791], ["O", 0.0569, 0.2085, 0.9079], ["Ti", 0.0226, 0.7268, 0.7569], ["O", 0.4117, 0.3137, 0.7936], ["Hf", 0.8002, 0.5936, 0.8214], ["O", 0.9962, 0.063, 0.8508], ["O", 0.1727, 0.6891, 0.7673], ["O", 0.6752, 0.5191, 0.7272], ["O", 0.4577, 0.4505, 0.9615], ["O", 0.7007, 0.8403, 0.6761], ["O", 0.2538, 0.4699, 0.914], ["Hf", 0.8531, 0.8137, 0.9326], ["O", 0.9152, 0.4786, 0.8121], ["Ti", 0.5912, 0.1231, 0.7084], ["Hf", 0.5407, 0.243, 0.8112], ["Hf", 0.3538, 0.8868, 0.7732], ["O", 0.1779, 0.1237, 0.7269], ["O", 0.4903, 0.7352, 0.9015], ["O", 0.8539, 0.235, 0.9573], ["Ti", 0.0516, 0.2434, 0.7646], ["O", 0.9421, 0.7519, 0.7917], ["O", 0.1894, 0.8443, 0.9586], ["O", 0.5826, 0.8068, 0.8454], ["Ti", 0.0974, 0.6939, 0.929], ["O", 0.0228, 0.4035, 0.7489], ["O", 0.1817, 0.4049, 0.7907], ["Hf", 0.3283, 0.0086, 0.9281], ["O", 0.198, 0.5879, 0.7109], ["O", 0.7391, 0.8311, 0.731], ["O", 0.1685, 0.3363, 0.6761], ["O", 0.9753, 0.791, 0.7238], ["Hf", 0.0346, 0.3597, 0.7036], ["O", 0.7665, 0.0979, 0.8453], ["Hf", 0.6447, 0.6584, 0.7016], ["Hf", 0.6252, 0.4774, 0.9388], ["O", 0.4092, 0.7053, 0.673], ["O", 0.4459, 0.3703, 0.908], ["O", 0.9452, 0.4602, 0.6805], ["O", 0.1596, 0.9911, 0.8237], ["O", 0.782, 0.6119, 0.6778], ["O", 0.7884, 0.6404, 0.9618], ["O", 0.2969, 0.1488, 0.6765], ["Hf", 0.3466, 0.7961, 0.7001], ["O", 0.0355, 0.3599, 0.8489], ["O", 0.9803, 0.9673, 0.9585], ["O", 0.148, 0.3185, 0.9607], ["O", 0.2612, 0.3179, 0.8493], ["O", 0.2134, 0.3704, 0.7337], ["O", 0.6842, 0.4265, 0.788], ["Hf", 0.6676, 0.7188, 0.8698], ["O", 0.0368, 0.5329, 0.9573], ["O", 0.9554, 0.1577, 0.7278], ["O", 0.6502, 0.6471, 0.7892], ["O", 0.4926, 0.5943, 0.739], ["Hf", 0.9627, 0.9364, 0.8132], ["O", 0.7122, 0.395, 0.907], ["Ti", 0.4217, 0.7557, 0.8253], ["O", 0.8174, 0.8957, 0.8944], ["Hf", 0.6843, 0.2025, 0.9277], ["O", 0.4265, 0.2933, 0.7372], ["O", 0.5555, 0.9163, 0.7913], ["O", 0.408, 0.0815, 0.787], ["Hf", 0.8992, 0.427, 0.8601], ["O", 0.683, 0.0237, 0.9127], ["Hf", 0.034, 0.3694, 0.9293], ["Ti", 0.5439, 0.8522, 0.9357], ["O", 0.3144, 0.1524, 0.9572], ["O", 0.6762, 0.1901, 0.7925], ["O", 0.9026, 0.6017, 0.8591], ["Hf", 0.2588, 0.2743, 0.9293], ["O", 0.2994, 0.6035, 0.8539], ["O", 0.5093, 0.0124, 0.9551], ["O", 0.6781, 0.8355, 0.9571], ["O", 0.0922, 0.1169, 0.7831], ["Hf", 0.5574, 0.3397, 0.8764], ["Hf", 0.6116, 0.7841, 0.7682], ["Hf", 0.2545, 0.5622, 0.754], ["O", 0.8239, 0.7788, 0.8398], ["Hf", 0.3169, 0.3096, 0.7024], ["O", 0.2259, 0.0868, 0.9023], ["Hf", 0.8462, 0.369, 0.7737], ["Ti", 0.7841, 0.4585, 0.7061], ["O", 0.9869, 0.9829, 0.6789], ["O", 0.6761, 0.0256, 0.7219], ["O", 0.4352, 0.0182, 0.7289], ["O", 0.4001, 0.6484, 0.7921], ["O", 0.4999, 0.1412, 0.9051], ["O", 0.479, 0.4832, 0.6791]]}, "definitions": "The barrier for holes is the channel's valence edge less the insulator's, and that for electrons is the insulator's conduction edge less the channel's. By our own rule, the glass's valence edge passes over one filled level for every 20 anions, which in oxides usually puts it 0.2 to 0.7 eV under the highest, and with nitrogen can put it further. Its conduction edge passes over up to as many empty levels that are spread over fewer than ten atoms.", "run_times": ["r²SCAN and HSE06 on the channel's crystal (4 atoms): 11 s on 16 vCPUs (Intel Xeon).", "melt, quench and vibrations of the glass with PET-MAD, 6 runs (99 atoms): 1,071 to 1,687 s each on 4 vCPUs (AMD EPYC, Intel Xeon).", "r²SCAN relaxation of the glass in the DFT code, 6 runs (99 atoms): 210 to 593 s each on 16 vCPUs (AMD EPYC).", "levels of the glass in the DFT code, once with HSE06 and twice with dielectric-dependent PBE0, 6 runs (99 atoms): 359 to 707 s each on 16 vCPUs (AMD EPYC, Intel Xeon).", "melt and quench of the insulator on the channel with PET-MAD, 10 runs (285 atoms): 760 to 2,083 s each on 16 vCPUs (AMD EPYC, Intel Xeon).", "r²SCAN relaxation of the stack in the DFT code, 10 runs (375 atoms): 418 to 1,786 s each on 16 vCPUs (AMD EPYC, Intel Xeon)."]}